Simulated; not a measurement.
{"material": "amorphous La₅₉Hf₄₁ oxynitride with 28% N", "family": "amorphous high-κ oxides", "design": {"base": "Hf", "second": "La", "second_percent": 59, "third": null, "third_percent": 0, "fourth": null, "fourth_percent": 0, "nitrogen": 28}, "nominal_atomic_percent": {"Hf": 16.43, "La": 23.64, "N": 16.78, "O": 43.15}, "method": "One cell of this glass, which learned potentials quenched from the melt and DFT then relaxed. One cell's values scatter about the glass's. Springs kept the hot anions from pairing. So fast a quench leaves more disorder than a real glass has, and the composition may really crystallise or unmix. VASP then calculated the cells in r²SCAN+rVV10 at one k-point, without spin. A learned potential proposes how the ions follow a strain or a field, and directions in which it slides are pinned. That can leave one cell's modulus a fifth too high. The moduli are Voigt's averages, an upper bound. Neighbours are counted within 1.32 times the cation's usual distance to its three nearest anions, and their means are over the cations. The mean bond length averages each kind of bond's median. The formation energy is from the elements' crystals and molecules, with no correction. The electrons' responses are plain r²SCAN's. The spectrum is of independent electrons on a finer mesh, with the empty bands raised by HSE06's shift. Tauc's line is fitted where α is 30,000 to 200,000 per cm, and no gap is given where it ends well below the cells' lowest transitions. The index is at 633 nm, from ε∞ in a finite field, with that spectrum's dispersion.", "check_against_measurements": {"summary": "Against measurements on dense films and bulk glasses of oxides and oxynitrides, this method's mean error, and its root-mean-square error in a change, were: density 1% low and 5% (45 cases); Young's modulus 18% low and 21% (29 cases); index 1% high and 3% (34 cases); dielectric constant κ 3% low and 37% (76 cases); Tauc gap 13% low and 23% (31 cases, and 1 with no value). Over amorphous materials of all sorts, they were 1% high and 2% for 50 bond lengths, and 1% high and 13% for 53 coordination numbers. No formation energy or thermal conductivity was compared.", "properties": {"density": {"bar": "met", "least_change_taken_as_resolved": "12%"}, "Young's modulus": {"bar": "missed, with an error in a change of 21% (23% among films), against a bar of 11% and 64% for predicting no change", "least_change_taken_as_resolved": "26%"}, "refractive index": {"bar": "missed, with an error in a change of 4.1% among films, against a bar of 3.5% and 19% for predicting no change", "least_change_taken_as_resolved": "7%"}, "dielectric constant κ": {"bar": "missed, with an error in a change of 37% (45% among films), against a bar of 15% and 90% for predicting no change", "least_change_taken_as_resolved": "57%"}, "Tauc gap": {"bar": "missed, with an error in a change of 23%, against a bar of 9% and 39% for predicting no change", "least_change_taken_as_resolved": "26%"}, "mean bond length": {"bar": "missed, with an error in a change of 2.7% among films, against a bar of 2% and 22% for predicting no change", "least_change_taken_as_resolved": "4%"}, "mean coordination number": {"bar": "missed, with an error in a change of 13% (15% among films), against a bar of 10% and 69% for predicting no change", "least_change_taken_as_resolved": "17%"}}}, "known_limit": "In the comparison with measurements, five of nine films with much La or Zr had a calculated κ of 1.6 to 1.8 times the measured one, though two of LaLuO₃ had a third too little. So a rise in κ that comes from adding either may not be real.", "atoms_in_the_cell": {"Hf": 17, "La": 23, "N": 17, "O": 43}, "density_g_per_cm3": 7.552, "youngs_modulus_gpa": 106.83, "mean_coordination": 6.25, "mean_bond_length_angstrom": 2.369, "formation_energy_ev_per_atom": -3.099, "bulk_modulus_gpa": 99.338, "shear_modulus_gpa": 40.442, "failures": [], "structure_from_the_learned_potential": {"cubic_cell_side_angstrom": 11.655, "positions_angstrom": {"Hf": [[9.705, 8.158, 6.431], [7.938, 7.371, 1.458], [4.317, 1.621, 8.32], [0.76, 3.676, 3.2], [5.13, 10.521, 9.735], [9.892, 6.417, 3.768], [7.62, 11.054, 0.045], [8.493, 4.846, 7.677], [2.499, 10.761, 8.433], [2.334, 4.823, 9.636], [6.814, 0.982, 3.419], [0.169, 0.069, 10.798], [11.477, 5.93, 7.459], [7.758, 1.619, 9.211], [10.741, 3.394, 9.655], [10.303, 9.355, 0.558], [0.948, 8.718, 6.104]], "La": [[6.52, 4.126, 2.206], [8.883, 9.888, 3.582], [0.442, 11.495, 4.169], [1.46, 8.547, 2.15], [3.806, 9.954, 5.393], [1.185, 2.585, 7.073], [3.232, 5.405, 1.355], [11.094, 5.735, 0.52], [3.067, 2.014, 0.19], [2.495, 5.967, 5.161], [4.938, 10.376, 2.213], [3.633, 1.748, 3.971], [9.795, 1.691, 1.296], [5.746, 3.782, 6.257], [10.59, 11.251, 7.611], [7.039, 10.769, 6.774], [5.17, 7.85, 11.513], [4.692, 7.308, 7.874], [5.827, 4.5, 10.202], [8.388, 7.997, 9.538], [9.366, 2.378, 5.192], [6.385, 6.959, 4.53], [1.164, 8.158, 10.1]], "N": [[10.855, 9.741, 5.547], [8.255, 9.033, 0.19], [9.929, 11.272, 11.36], [3.837, 6.117, 10.071], [11.599, 1.625, 9.266], [6.96, 6.206, 0.09], [8.003, 4.225, 5.848], [8.791, 9.492, 7.702], [10.069, 7.574, 2.069], [9.509, 6.559, 7.866], [8.624, 7.793, 4.807], [1.792, 10.643, 6.51], [7.567, 11.357, 2.03], [5.56, 10.385, 0.001], [11.36, 6.686, 5.525], [6.1, 2.498, 8.513], [3.463, 0.399, 9.773]], "O": [[6.942, 11.363, 9.383], [1.945, 4.094, 11.459], [0.705, 10.456, 9.219], [2.804, 7.849, 6.71], [2.726, 11.216, 3.504], [3.398, 3.191, 9.261], [4.636, 11.194, 7.585], [1.373, 6.915, 0.451], [7.856, 1.49, 11.242], [3.588, 2.13, 6.532], [2.006, 8.452, 4.367], [0.235, 7.946, 7.892], [2.462, 3.025, 2.339], [8.022, 5.854, 2.963], [6.679, 5.569, 8.238], [4.841, 3.769, 0.511], [8.728, 3.493, 9.271], [3.646, 8.383, 1.558], [4.971, 1.116, 2.181], [1.543, 3.601, 4.981], [6.595, 8.376, 2.554], [8.204, 0.269, 4.82], [10.577, 7.829, 10.823], [11.238, 1.988, 3.298], [4.704, 5.802, 5.983], [10.688, 3.974, 7.489], [8.66, 0.989, 7.528], [5.769, 2.697, 4.207], [3.39, 9.229, 9.324], [5.531, 11.381, 4.519], [1.767, 5.032, 7.55], [11.33, 1.222, 6.0], [10.401, 3.519, 11.612], [8.211, 2.437, 2.939], [6.011, 8.658, 9.376], [5.714, 8.71, 6.072], [1.624, 5.622, 2.989], [0.914, 1.151, 0.557], [0.187, 5.217, 9.678], [4.95, 5.516, 3.059], [0.681, 9.775, 0.113], [10.848, 10.317, 2.439], [10.707, 4.747, 2.832]]}}, "structure_relaxed_by_dft": {"cubic_cell_side_angstrom": 11.631, "positions_angstrom": {"Hf": [[9.657, 8.139, 6.426], [7.903, 7.342, 1.446], [4.302, 1.606, 8.283], [0.765, 3.656, 3.18], [5.111, 10.497, 9.713], [9.871, 6.386, 3.752], [7.607, 11.044, 0.032], [8.48, 4.837, 7.662], [2.484, 10.717, 8.399], [2.344, 4.8, 9.629], [6.823, 0.973, 3.428], [0.188, 0.083, 10.768], [11.453, 5.915, 7.455], [7.752, 1.612, 9.187], [10.696, 3.415, 9.639], [10.288, 9.336, 0.556], [0.921, 8.674, 6.067]], "La": [[6.509, 4.097, 2.229], [8.889, 9.848, 3.565], [0.45, 11.473, 4.167], [1.483, 8.592, 2.138], [3.787, 9.923, 5.38], [1.181, 2.594, 7.076], [3.248, 5.411, 1.37], [11.138, 5.718, 0.543], [3.094, 2.002, 0.2], [2.489, 5.943, 5.135], [4.944, 10.343, 2.217], [3.642, 1.711, 3.966], [9.779, 1.684, 1.299], [5.734, 3.794, 6.244], [10.569, 11.22, 7.572], [7.002, 10.738, 6.753], [5.114, 7.829, 11.463], [4.678, 7.28, 7.856], [5.863, 4.457, 10.194], [8.363, 7.978, 9.533], [9.377, 2.404, 5.173], [6.366, 6.951, 4.519], [1.168, 8.142, 10.073]], "N": [[10.811, 9.719, 5.515], [8.25, 9.024, 0.204], [9.913, 11.268, 11.323], [3.834, 6.096, 10.056], [11.587, 1.665, 9.255], [6.93, 6.195, 0.074], [7.986, 4.256, 5.817], [8.761, 9.474, 7.686], [10.065, 7.574, 2.073], [9.486, 6.55, 7.864], [8.593, 7.773, 4.786], [1.772, 10.624, 6.469], [7.558, 11.33, 2.027], [5.543, 10.365, 0.001], [11.349, 6.67, 5.517], [6.087, 2.478, 8.464], [3.417, 0.389, 9.745]], "O": [[6.91, 11.354, 9.368], [1.942, 4.111, 11.465], [0.684, 10.446, 9.181], [2.784, 7.845, 6.692], [2.727, 11.132, 3.451], [3.411, 3.177, 9.255], [4.611, 11.164, 7.56], [1.421, 6.941, 0.444], [7.841, 1.507, 11.223], [3.571, 2.139, 6.508], [1.998, 8.398, 4.345], [0.245, 7.924, 7.876], [2.474, 2.998, 2.358], [8.003, 5.842, 2.937], [6.659, 5.558, 8.218], [4.859, 3.763, 0.527], [8.664, 3.507, 9.277], [3.667, 8.358, 1.578], [4.968, 1.124, 2.174], [1.494, 3.589, 4.975], [6.555, 8.339, 2.539], [8.204, 0.277, 4.813], [10.558, 7.794, 10.813], [11.205, 1.971, 3.295], [4.671, 5.789, 5.979], [10.622, 3.976, 7.478], [8.664, 1.004, 7.51], [5.758, 2.673, 4.22], [3.372, 9.186, 9.311], [5.519, 11.366, 4.53], [1.763, 5.015, 7.541], [11.316, 1.23, 5.985], [10.371, 3.534, 11.6], [8.195, 2.437, 2.935], [5.993, 8.652, 9.337], [5.701, 8.696, 6.055], [1.566, 5.589, 2.944], [0.943, 1.148, 0.568], [0.193, 5.214, 9.663], [4.912, 5.481, 3.098], [0.688, 9.775, 0.093], [10.845, 10.322, 2.422], [10.65, 4.707, 2.854]]}}, "run_times": ["melt and quench on the learned potential PET-MAD-S 1.6, 6 runs (97 to 102 atoms): 5,780 to 6,325 s each on 4 vCPUs (AMD EPYC, Intel Xeon).", "r²SCAN+rVV10 relaxation in VASP, 6 runs (97 to 102 atoms): 573 to 1,590 s each on 16 vCPUs (AMD EPYC, Intel Xeon).", "r²SCAN response to a field in VASP, 4 runs (100 to 102 atoms): 2,481 to 4,679 s each on 16 vCPUs (AMD EPYC, Intel Xeon).", "r²SCAN+rVV10 force constants in VASP, 4 runs (100 to 102 atoms): 1,026 to 3,025 s each on 16 vCPUs (AMD EPYC, Intel Xeon).", "r²SCAN+rVV10 elastic constants in VASP, 6 runs (97 to 102 atoms): 1,588 to 4,435 s each on 16 vCPUs (AMD EPYC, Intel Xeon).", "HSE06 levels in VASP, 4 runs (100 to 102 atoms): 417 to 640 s each on 16 vCPUs (AMD EPYC, Intel Xeon).", "r²SCAN optical spectrum in VASP, 4 runs (100 to 102 atoms): 782 to 1,052 s each on 16 vCPUs (AMD EPYC, Intel Xeon)."]}